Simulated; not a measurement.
{"formula": "CoPdAs4", "space_group": "P2/m", "property": "electric field gradients and quadrupole couplings", "method": {"name": "r²SCAN", "program": "dft", "known_error": "In our tests on 74 crystals, 83 quadrupole couplings of various elements lay typically 10% from the measured ones, and within 25% four times in five, though small ones can be far off."}, "notes": ["The gradients are for atoms at rest. Vzz is the tensor's principal value of largest size. A coupling is the size of eQVzz/h, for the isotope's tabulated quadrupole moment Q (Stone, IAEA, INDC(NDS)-0833, 2021). A site's number counts its element's sites in the structure's order.", "The remaining notes are on the crystal's structure and ground state.", "r²SCAN puts the magnetic metals Cr, Fe and Co too low in energy beside many of their compounds, so one that has been made can seem unstable, most of all where that element is among its competing phases."], "caution": "Some of these results are doubtful; see the notes after them.", "structure": {"cell": {"a": 4.957, "b": 3.472, "c": 5.942, "beta": 89.97}, "sites": [["Co", "1a", 0, 0, 0], ["Pd", "1h", 0.5, 0.5, 0.5], ["As", "2m", 0.1779, 0, 0.6422], ["As", "2n", 0.2939, 0.5, 0.1157]], "relaxed_in": "r²SCAN", "starting_structure": "a calculated one, made by putting other elements into a structure from the Materials Project or the Crystallography Open Database and relaxing it with the learned potential PET-OMat"}, "values": {"sites": {"Co": {"Vzz_1e21_V_per_m2": -1.21, "asymmetry": 0.18, "isotope": "59Co", "quadrupole_coupling_size_MHz": 12.3, "highest_NQR_line_MHz": 2.62}, "Pd": {"Vzz_1e21_V_per_m2": null}, "As1": {"Vzz_1e21_V_per_m2": -11.9, "asymmetry": 0.09, "Vzz_axis": "towards a neighbouring Co", "isotope": "75As", "quadrupole_coupling_size_MHz": 89.6, "highest_NQR_line_MHz": 44.9}, "As2": {"Vzz_1e21_V_per_m2": 8.22, "asymmetry": 0.39, "Vzz_axis": "towards a neighbouring As", "isotope": "75As", "quadrupole_coupling_size_MHz": 61.8, "highest_NQR_line_MHz": 31.7}}}, "ground_state": {"method": "r²SCAN", "program": "dft", "energy_above_hull_meV_per_atom": 17, "magnetic_order": "none"}, "notes_on_the_results": {"notes": ["In 10²¹ V/m², Vzz comes out as −5.0 (asymmetry 0.95) at Pd. That isn't given as a value, since it's what is left of large parts that cancel, on which our codes have disagreed.", "By Löwdin's projections, As1's p orbital along the axis of Vzz holds 1.23 electrons, and the two across it 1.08 each on average; As2's p orbital along the axis of Vzz holds 1.03 electrons, and the two across it 1.20 each on average. These counts move charge from anions to cations, so they compare only between sites with like neighbours, and to about 0.03 electron. In our tests an imbalance of under 0.2 electron followed the gradient poorly.", "At Co, a coarser mesh of k-points may change the gradient by up to a quarter, or by 0.04 × 10²¹ V/m² where it is small.", "Where the asymmetry is near 1, Vzz's sign and axis say little."]}, "run_times": {"this_property": ["r²SCAN single point with electric field gradients, 2 runs (6 atoms): 16 s (1,764 k-points) and 30 s (3,740 k-points) on 16 vCPUs (AMD EPYC).", "r²SCAN single point (6 atoms, 840 k-points): 31 s on 4 vCPUs (AMD EPYC).", "Together these used 14 vCPU-minutes."]}}